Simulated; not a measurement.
{"conductor": "Ir (fcc)", "boundary": "Σ3 (11-1)/(-1-15)[1-10] asymmetric tilt boundary", "disorientation_deg": 60.0, "series": ["The resistance of grain boundaries in Ir (fcc): the misorientation of the (111) twin, on other planes through [1-10]", "The resistance of the Σ3 (11-1)/(-1-15)[1-10] asymmetric tilt boundary in cubic conductors"], "method": "Landauer transmission at zero bias between two semi-infinite perfect crystals, from plane-wave PAW DFT in our DFT code, in r²SCAN, PBEsol, LAK (the meta-GGA of Lebeda, Aschebrock and Kümmel) and PBEsol+SOC (with spin–orbit coupling), all on one structure. The junction's potential comes from a slab of 66 atoms, with about 15 Å or more of each crystal, k-points that span 38 Å or more, a Gaussian smearing of 0.1 eV and no search for lower electronic states. The program then solved that slab again with Fermi–Dirac occupations at 300 K, on k-points that it chose for an error of 1% in the resistance (406 inequivalent ones in r²SCAN, where the table of runs counts the first run's). Each crystal's potential comes from a bulk run of its own. The plane waves fade out smoothly around 570 eV in r²SCAN, 330 eV in PBEsol, 570 eV in LAK and 330 eV in PBEsol+SOC. The conductance per area, G, is averaged over the electrons' energies at 300 K, with the atoms at rest, and is summed over 588 inequivalent k-points in r²SCAN, which the program refined. With G₁ and G₂ the perfect crystals' ballistic conductances, the specific resistance is 1/G − (1/G₁ + 1/G₂)/2, a formula that takes the arriving electrons' directions to be randomised. 1 fΩ m² is 10⁻¹⁵ Ω m².", "structure_found_by": "The clean boundary is flat, ordered and at 0 K. 971 trials on interatomic potentials, ranked by the learned potential PET-MAD, proposed its forms. r²SCAN relaxed the best in a periodic bicrystal, whose boundaries are about 13 Å apart, and this is the lowest that ended soundly, or the simplest that ties with it. It was then set between two perfect crystals at r²SCAN's lattice, which were held at the offset of that bicrystal's grains, and r²SCAN relaxed the 19 Å between them again, in a slab with about 7 Å or more of each.", "tests": "On 15 ordered grain boundaries in 11 conductors, 25 Å of each crystal in the slab changed the resistance by at most 0.5%. Relaxing a region about 10 Å thicker around each of those boundaries changed its resistance by at most 2%. As a second code, SIESTA with TBtrans repeated 200 of our smaller ordered boundaries in PBEsol, on the same structures and by the same formula. Of those, 95 had a guest, and 183 were drawn at random. It gave no result on 2 more. Our DFT code's whole resistance differed from SIESTA's by a median 1.3%, and by at most 20%.", "lab_check": "This method missed its lab check. As a share of what measured polycrystals show for each boundary crossed, which is itself uncertain by up to twofold, the median resistance of clean coincidence boundaries was about 90% in Al, 20% in Cu and 20% in Ni. Against less certain measurements it was about 50% in Au and 80% in Mo. Aluminium's coherent twin resisted 9 times as much as in its one measurement, in each of two programs. Earlier studies by this method missed too, as real boundaries in bulk metals resisted more than the calculated ones.", "results": {"r²SCAN": {"specific_resistance_fOhm_m2": 0.502, "conductance_per_fOhm_m2": 0.9883, "perfect_crystal's_ballistic_conductance_per_fOhm_m2": {"lower grain": 1.89, "upper grain": 2.04}, "percent_of_channels_reflected": {"lower grain": 47.7, "upper grain": 51.5}, "percent_that_must_reflect_for_want_of_a_channel_at_the_same_wavevector_of_this_cell": {"lower grain": 6.0, "upper grain": 13.0}, "program's_estimate_of_the_k_sum's_error_in_the_conductance_percent": 0.7}, "PBEsol": {"specific_resistance_fOhm_m2": 0.497, "conductance_per_fOhm_m2": 0.998, "perfect_crystal's_ballistic_conductance_per_fOhm_m2": {"lower grain": 1.91, "upper grain": 2.06}, "percent_of_channels_reflected": {"lower grain": 47.8, "upper grain": 51.4}, "percent_that_must_reflect_for_want_of_a_channel_at_the_same_wavevector_of_this_cell": {"lower grain": 7.0, "upper grain": 13.0}, "program's_estimate_of_the_k_sum's_error_in_the_conductance_percent": 0.7}, "LAK": {"specific_resistance_fOhm_m2": 0.517, "conductance_per_fOhm_m2": 0.9653, "perfect_crystal's_ballistic_conductance_per_fOhm_m2": {"lower grain": 1.86, "upper grain": 2.01}, "percent_of_channels_reflected": {"lower grain": 48.0, "upper grain": 51.9}, "percent_that_must_reflect_for_want_of_a_channel_at_the_same_wavevector_of_this_cell": {"lower grain": 6.0, "upper grain": 13.0}, "program's_estimate_of_the_k_sum's_error_in_the_conductance_percent": 0.7}, "PBEsol+SOC": {"specific_resistance_fOhm_m2": 0.532, "conductance_per_fOhm_m2": 0.9391, "perfect_crystal's_ballistic_conductance_per_fOhm_m2": {"lower grain": 1.82, "upper grain": 1.94}, "percent_of_channels_reflected": {"lower grain": 48.3, "upper grain": 51.7}, "percent_that_must_reflect_for_want_of_a_channel_at_the_same_wavevector_of_this_cell": {"lower grain": 6.0, "upper grain": 13.0}, "program's_estimate_of_the_k_sum's_error_in_the_conductance_percent": 0.6}}, "range_across_methods_as_percent_of_their_mean": 6.8, "resistivity_that_one_such_boundary_across_a_line_every_10_nm_would_add_uOhm_cm": {"r²SCAN": 5.02, "PBEsol": 4.97, "LAK": 5.17, "PBEsol+SOC": 5.32}, "copper_calculated_likewise": {"boundary": "Σ3 (11-1)/(-1-15)[1-10] asymmetric tilt boundary", "specific_resistance_fOhm_m2": {"r²SCAN": 0.12, "PBEsol": 0.12, "LAK": 0.122}, "this_boundary's_over_that": {"r²SCAN": 4.2, "PBEsol": 4.1, "LAK": 4.2}}, "the_boundary": {"about": "In r²SCAN, for the clean boundary in the periodic bicrystal. A bond joins atoms within 3.28 Å. An atom is disturbed if its neighbours lie, as a root mean square, over a tenth of the shortest bond from their places in either grain.", "lattice_constants_A": [3.845, 3.845, 3.845], "energy_J_m2": 1.529, "excess_volume_A3_per_A2": 0.29, "repeat's_area_A2": 19.2, "the_boundary's_plane_is": "no mirror or glide plane", "disturbed_atoms_per_nm2": 31.2, "net_bonds_missing_per_nm2": 20.8, "shortest_distances_A": {"bicrystal": {"Ir–Ir": 2.53}, "bulk": {"Ir–Ir": 2.72}}}, "its_electrons": {"method": "r²SCAN", "percent_reflected_at_0.15_eV_below_the_Fermi_level_at_it_and_0.15_eV_above": [49, 50, 50], "least_and_most_Bader_charge_e": {"between_the_crystals": {"Ir": [-0.03, 0.04]}, "in_the_lower_crystal": {"Ir": 0.0}}}, "structure": {"repeat_in_the_plane_A": [[2.7188, 0.0, 0.0], [1.3594, 7.0637, 0.0]], "lower_crystal": {"fills_the_heights_below_A": 4.019, "vectors_A": [[-1.3594, -2.3546, 0.0], [1.3594, -2.3546, 0.0], [0.0, -1.5697, 2.2199]], "atoms_A": [["Ir", 0.68, 1.962, 5.129]]}, "atoms_between_A": [["Ir", 0.68, 1.962, 5.141], ["Ir", 3.399, 6.672, 5.129], ["Ir", 2.039, 4.31, 5.128], ["Ir", 3.399, 5.098, 7.327], ["Ir", 0.68, 0.38, 7.359], ["Ir", 2.039, 2.747, 7.382], ["Ir", 2.039, 5.849, 9.561], ["Ir", 2.039, 1.163, 9.567], ["Ir", 3.399, 3.544, 9.586], ["Ir", 0.68, 1.974, 11.738], ["Ir", 3.399, 6.624, 11.747], ["Ir", 2.039, 4.277, 11.897], ["Ir", 0.68, 0.517, 13.801], ["Ir", 0.68, 3.27, 14.17], ["Ir", 3.399, 5.783, 15.05], ["Ir", 2.039, 1.448, 15.83], ["Ir", 2.039, 3.989, 16.482], ["Ir", 2.039, 6.619, 17.251], ["Ir", 0.68, 2.185, 18.04], ["Ir", 3.399, 4.78, 18.72], ["Ir", 2.039, 0.329, 19.46], ["Ir", 2.039, 2.959, 20.232], ["Ir", 2.039, 5.569, 20.951], ["Ir", 0.68, 1.121, 21.692], ["Ir", 3.399, 3.743, 22.44]], "upper_crystal": {"fills_the_heights_above_A": 22.807, "vectors_A": [[2.7188, 0.0, 0.0], [1.3594, 7.0637, 0.0], [0.0, 2.6162, 0.74]], "atoms_A": [["Ir", 3.399, 7.404, 19.477]]}}, "run_times": ["r²SCAN relaxation between two leads, in our DFT code (43 atoms): 79 s on 16 vCPUs (AMD EPYC).", "r²SCAN transmission in our DFT code (66 atoms): 22,488 s on 32 vCPUs (AMD EPYC).", "PBEsol transmission in our DFT code (66 atoms): 4,821 s on 32 vCPUs (AMD EPYC).", "LAK transmission in our DFT code (66 atoms): 19,984 s on 32 vCPUs (AMD EPYC).", "PBEsol+SOC transmission in our DFT code (66 atoms): 1,765 s on one H200."]}